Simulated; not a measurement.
{"formula": "SrAgCuSe2", "space_group": "C2/m", "property": "relaxed structure and formation energy", "method": {"name": "r²SCAN", "program": "dft", "known_error": "On compounds other than oxides and halides in our tests, it missed measured formation enthalpies by 0.06 eV per atom and volumes by 1.6% on average. Its competing phases and elements may have used any of our builds. Put on one zero, their energies agreed within 0.13 meV per atom in nine of ten, but about one magnetic run in fifty ended in another state."}, "notes": ["The hull is built from a list of measured and predicted phases of these elements, in the same method. Most of those were relaxed by a learned potential and then loosely by DFT, which in a few left the potential's cell as it was.", "In our tests the cohesive energies of 22 transition metals missed by 0.4 eV per atom on average, and a compound carries its elements' errors in proportion.", "A label such as Se1 counts that element's sites, in the structure's order.", "Our list of phases has no other structure of this formula, so none was compared.", "r²SCAN puts Cu's and Ag's filled d levels too high, so such a compound's gap is typically 0.6 to 1.1 eV too narrow, and can close."], "caution": "Some of these results are doubtful; see the notes after them.", "structure": {"cell": {"a": 12.372, "b": 4.167, "c": 10.07, "beta": 118.92}, "sites": [["Ag", "4i", 0.0823, 0, 0.4239], ["Sr", "4i", 0.3226, 0, 0.8406], ["Cu", "4i", 0.4236, 0, 0.2472], ["Se", "4i", 0.0738, 0, 0.8778], ["Se", "4i", 0.3186, 0, 0.3934]], "relaxed_in": "r²SCAN", "before_relaxation": {"source": "a calculated one from the Alexandria database", "space_group": "C2/m", "cell": {"a": 13.205, "b": 4.279, "c": 9.886, "beta": 122.7}, "sites": [["Ag", "4i", 0.1279, 0, 0.3956], ["Sr", "4i", 0.3012, 0, 0.8387], ["Cu", "4i", 0.4546, 0, 0.2723], ["Se", "4i", 0.0835, 0, 0.8826], ["Se", "4i", 0.3442, 0, 0.4146]]}}, "values": {"formation_energy_eV_per_atom": -0.947, "energy_above_hull_meV_per_atom": 94, "cohesive_energy_eV_per_atom": 3.67, "band_gap_eV": 0.76, "gap_is_direct": true, "least_direct_gap_eV": 0.76, "density_g_per_cm3": 6.09, "volume_Å3_per_atom": 22.72, "magnetic_order": "none", "dimensions_of_bonding": 3, "is_polar": false, "nearest_neighbours_Å": {"Cu–Se": 2.39, "Ag–Se": 2.65, "Sr–Se": 2.99}, "neighbours": {"Ag": "4 Se (2 at 2.65, 1 at 2.70 and 1 at 3.08 Å), 2 Cu at 2.83 Å and 1 Ag at 3.09 Å [AgSe₄, with angles of 86, 95, 103 and 128°]", "Sr": "7 Se at 2.99 to 3.61 Å and 2 Cu at 3.43 Å", "Cu": "3 Se (1 at 2.39 and 2 at 2.44 Å) and 2 Ag at 2.83 Å [CuSe₃, with angles of 117 and 118°]", "Se1": "2 Cu at 2.44 Å (117° apart), 1 Ag at 2.70 Å and 5 Sr (2 at 3.24, 1 at 3.28 and 2 at 3.61 Å)", "Se2": "1 Cu at 2.39 Å, 3 Ag (2 at 2.65 and 1 at 3.08 Å) and 2 Sr at 2.99 Å"}, "shortest_distances_of_other_pairs_Å": {"Ag–Sr": 3.79, "Sr–Sr": 3.99}, "lowest_mixture_of_other_formulas": [{"formula": "SrSe", "space_group": "Fm-3m", "share_of_atoms": 0.4, "formation_energy_eV_per_atom": -2.376, "structure_is_from": "the Materials Project"}, {"formula": "Cu3Se2", "space_group": "P-42_1m", "share_of_atoms": 0.333, "formation_energy_eV_per_atom": -0.191, "structure_is_from": "the Materials Project"}, {"formula": "Ag2Se", "space_group": "P2_12_12_1", "share_of_atoms": 0.2, "formation_energy_eV_per_atom": -0.132, "structure_is_from": "the Materials Project"}, {"formula": "Ag", "share_of_atoms": 0.067}], "energy_above_that_mixture_meV_per_atom": 94}, "notes_on_the_results": {"notes": ["DFT reaches this structure both by itself and after a learned potential has taken the relaxation's first steps. No distortion of lower symmetry was looked for, except any that an order of spins or orbitals brings, so the crystal may be unstable against one.", "In a separate calculation of its elastic constants at 0 K, a strain lowered the structure's energy, so it came out mechanically unstable. These values are for it undistorted.", "The crystal's relaxation moved far from the starting structure.", "Through its 4 Se, Ag shares edges with 2 Ag and 3 Sr, and corners with 2 Ag (Ag–Se–Ag 103°), 5 Sr and 5 Cu. Through its 7 Se, Sr shares faces with 3 Sr, edges with 3 Ag, 4 Sr and 4 Cu, and corners with 5 Ag, 4 Sr and 4 Cu. Through its 3 Se, Cu shares edges with 4 Sr, and corners with 5 Ag, 4 Sr and 2 Cu (Cu–Se–Cu 117°).", "The formation energy is relative to fcc Ag, fcc Sr (ferromagnetic in r²SCAN, unlike the real metal; the moments lower that metal by about 8 meV per Sr atom), fcc Cu and trigonal Se.", "No moments survive from a start with parallel spins.", "The band gap is direct, at Γ."]}, "run_times": {"relaxation_and_ground_state": ["The learned potential PET-MAD, first guess at the structure, which DFT may not use (10 atoms): 14 s on 4 vCPUs (AMD EPYC).", "r²SCAN single point, 6 runs (10 atoms): from 17 s (48 k-points, spin-polarised) to 26 s (240 k-points) on 4 vCPUs (AMD EPYC), summing to 2.2 min.", "r²SCAN relaxation, 3 runs (10 atoms, 108 k-points): from 8 s (2 steps) to 20 s (11 steps) on 16 vCPUs (AMD EPYC), summing to 41 s.", "r²SCAN relaxation (10 atoms, 48 k-points, 4 steps): 17 s on 4 vCPUs (AMD EPYC).", "r²SCAN single point with band energies (10 atoms, 108 k-points, bands at 178 k-points): 16 s on 16 vCPUs (AMD EPYC).", "r²SCAN single point with band energies (10 atoms, 108 k-points, bands at 16 k-points): 17 s on 4 vCPUs (AMD EPYC).", "Together these used 27 vCPU-minutes."]}}